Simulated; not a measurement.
{"formula": "KSrInBr6", "space_group": "P-31c", "property": "relaxed structure and formation energy", "method": {"name": "r²SCAN+rVV10", "program": "dft"}, "notes": ["A learned potential took the relaxation's first steps, and DFT finished it. No distortion of lower symmetry was looked for, except any that an order of spins or orbitals brings, so the crystal may be unstable against one.", "The hull is built from a list of measured and predicted phases of these elements, in the same method. Most of those were relaxed by a learned potential and then loosely by DFT, which in a few left the potential's cell as it was.", "The formation energy is relative to bcc K, fcc Sr (ferromagnetic in r²SCAN+rVV10, unlike the real metal; the moments lower that metal by about 8 meV per Sr atom), fcc In and solid Br₂.", "Our list of phases has no other structure of this formula, so none was compared.", "The gap of a halide in r²SCAN+rVV10 is typically 25 to 35% too narrow, by our tests."], "values": {"formation_energy_eV_per_atom": -1.669, "energy_above_hull_meV_per_atom": 39, "cohesive_energy_eV_per_atom": 3.27, "band_gap_eV": 3.33, "gap_is_direct": true, "least_direct_gap_eV": 3.33, "density_g_per_cm3": 3.73, "volume_Å3_per_atom": 35.66, "magnetic_order": "none", "dimensions_of_bonding": 3, "is_polar": false, "nearest_neighbours_Å": {"In–Br": 2.69, "Sr–Br": 3.04, "K–Br": 3.23}, "neighbours": {"K": "6 Br at 3.23 Å [KBr₆ octahedron, angles 86 to 94°]", "Sr": "6 Br at 3.04 Å [SrBr₆ octahedron, angles 77 to 95°]", "In": "6 Br at 2.69 Å [InBr₆ octahedron]", "Br": "1 In at 2.69 Å, 1 Sr at 3.04 Å and 1 K at 3.23 Å"}, "lowest_mixture_of_other_formulas": [{"formula": "KSr2Br5", "space_group": "P2_1/c", "share_of_atoms": 0.444, "formation_energy_eV_per_atom": -2.334, "structure_is_from": "the Materials Project"}, {"formula": "KInBr4", "space_group": "Pnna", "share_of_atoms": 0.333, "formation_energy_eV_per_atom": -1.342, "structure_is_from": "the Materials Project"}, {"formula": "InBr3", "space_group": "C2/m", "share_of_atoms": 0.222, "formation_energy_eV_per_atom": -1.007, "structure_is_from": "the Materials Project"}], "energy_above_that_mixture_meV_per_atom": 39}, "structure": {"cell": {"a": 7.474, "c": 13.27}, "sites": [["K", "2b", 0, 0, 0], ["Sr", "2c", "1/3", "2/3", 0.25], ["In", "2d", "2/3", "1/3", 0.25], ["Br", "12i", 0.0353, 0.3817, 0.6307]], "relaxed_in": "r²SCAN+rVV10", "before_relaxation": {"source": "a calculated one from the Alexandria database", "space_group": "P-31c", "cell": {"a": 7.593, "c": 13.987}, "sites": [["K", "2b", 0, 0, 0], ["Sr", "2c", "1/3", "2/3", 0.25], ["In", "2d", "2/3", "1/3", 0.25], ["Br", "12i", 0.0343, 0.383, 0.6356]]}}, "notes_on_the_results": {"notes": ["Through its 6 Br, Sr shares edges with 3 In. Through its 6 Br, In shares edges with 3 Sr. That count leaves out K.", "No moments survive from a start with parallel spins.", "The band gap is direct, at Γ. The valence bands are as high at a point near k = (0.22, 0, 0), to within 0.01 eV. Here k is in the reciprocal axes of the conventional cell."], "on_the_method": {"known_error": "On compounds with a large volume per atom in our tests, it missed measured formation enthalpies by 0.06 eV per atom and volumes by 1.7% on average. Its competing phases and elements may have used any of our builds. Put on one zero, their energies agreed within 0.13 meV per atom in nine of ten, but about one magnetic run in fifty ended in another state."}}, "run_times": {"relaxation_and_ground_state": ["The learned potential PET-MAD, first guess at the structure, which DFT may not use (18 atoms): 15 s on 4 vCPUs (AMD EPYC).", "r²SCAN+rVV10 single point (18 atoms, 18 k-points, spin-polarised): 24 s on 4 vCPUs (Intel Xeon).", "r²SCAN+rVV10 relaxation, 2 runs (18 atoms): 14 s (18 k-points, 6 steps) and 15 s (75 k-points, 2 steps) on 16 vCPUs (Intel Xeon).", "r²SCAN+rVV10 single point with band energies, 2 runs (18 atoms, 18 k-points): 9 s (bands at 25 k-points) and 18 s (bands at 15 k-points) on 16 vCPUs (Intel Xeon).", "Together these used 18 vCPU-minutes."]}}